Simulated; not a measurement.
{"formula": "Nd3Ni13B2", "space_group": "P6/mmm", "property": "relaxed structure and ground state", "method": {"name": "r²SCANh", "program": "our DFT code", "in_general": "The crystal is relaxed with density functional theory in our DFT code, a plane-wave PAW code, using r²SCANh, a hybrid of r²SCAN with a tenth of exact exchange, with spin. DFT starts from a learned potential's guess (PET-MAD or PET-OMat) where that lies near the starting structure, and from the starting structure too where the guess goes far. A few collinear magnetic orders are tried wherever a moment survives, and the relaxation keeps the starting symmetry unless such an order lowers it. All this is at 0 K, for perfectly ordered crystals, without zero-point energy, spin–orbit coupling, a Hubbard U or long-range dispersion forces. Here r²SCAN relaxes each crystal first and searches its magnetic orders. r²SCANh then relaxes it again on a coarser k-mesh, and its energy is corrected to the usual mesh by the change that r²SCAN shows between the two. That leaves an error of about 2 meV per atom in an insulator, and up to 20 in a metal. Where both functionals give a crystal no moments and a gap of over 0.15 eV, and r²SCAN shows that the coarser mesh displaces its structure, that is corrected in the same way.", "caveats": ["Elemental Ni's magnetic order and energy are in doubt, since its d orbitals have several states. In our tests in HSE06, a ferromagnet of lower symmetry lay 0.05 eV per atom below the cubic one that was compared.", "In a magnetic alloy or element, r²SCANh has several states of the d orbitals, and one of lower symmetry may lie below this one. In our tests in HSE06 one did in four of eight such metals, by 0.04 to 0.21 eV per atom. Opposed spins can themselves lower the symmetry and reach such a state, so the difference between the two orders may be off by as much.", "Holding 4f in the core can leave false steps in formation energy against La and Lu, which keep it in the valence. We haven't measured them in r²SCANh. A frozen 4f shell overstates the lanthanides' contraction. In our r²SCAN tests against measured cells, insulators' volumes were typically 2% too large with Pr or Nd and 1 to 2% too small with Dy to Tm, against 0.5% too large with Y, La or Lu.", "Our PAW files hold the 4f electrons of Nd in the core, as those of a trivalent ion, so its 4f moments and levels are left out unless a method treats that shell by name."]}, "notes": ["Nd is calculated as trivalent, with its 4f electrons held in the core, so their moment and levels are left out. Its PAW file is pslibrary's, regenerated by Quantum ESPRESSO 7.5's atomic code with an added f projector that was set by agreement with VASP.", "Holding 4f in the core can leave false steps in formation energy against La and Lu, which keep it in the valence. We haven't measured them in r²SCANh. A frozen 4f shell overstates the lanthanides' contraction. In our r²SCAN tests against measured cells, insulators' volumes were typically 2% too large with Pr or Nd and 1 to 2% too small with Dy to Tm, against 0.5% too large with Y, La or Lu.", "In a magnetic alloy or element, r²SCANh has several states of the d orbitals, and one of lower symmetry may lie below this one. In our tests in HSE06 one did in four of eight such metals, by 0.04 to 0.21 eV per atom. Opposed spins can themselves lower the symmetry and reach such a state, so the difference between the two orders may be off by as much.", "r²SCANh began from r²SCAN's result, and ran on a coarser k-mesh. Its energy is corrected to the usual mesh by the change that r²SCAN shows between the two, which in a metal leaves it uncertain by 5 to 20 meV per atom.", "Elemental Ni's magnetic order and energy are in doubt, since its d orbitals have several states. In our tests in HSE06, a ferromagnet of lower symmetry lay 0.05 eV per atom below the cubic one that was compared."], "structure": {"cell": {"a": 5.018, "c": 10.78}, "sites": [["Nd", "1a", 0, 0, 0], ["Nd", "2e", 0, 0, 0.3258], ["Ni", "3g", 0.5, 0, 0.5], ["Ni", "4h", "1/3", "2/3", 0.32], ["Ni", "6i", 0.5, 0, 0.1313], ["B", "2c", "1/3", "2/3", 0]], "relaxed_in": "r²SCANh", "starting_structure": "a measured one from the Crystallography Open Database", "before_relaxation": {"space_group": "P6/mmm", "cell": {"a": 5.005, "c": 10.904}, "sites": [["Nd", "1a", 0, 0, 0], ["Nd", "2e", 0, 0, 0.328], ["Ni", "3g", 0.5, 0, 0.5], ["Ni", "4h", "1/3", "2/3", 0.323], ["Ni", "6i", 0.5, 0, 0.134], ["B", "2c", "1/3", "2/3", 0]]}}, "values": {"volume_Å3_per_atom": 13.06, "density_g_per_cm3": 8.6, "formation_energy_eV_per_atom": -0.341, "band_gap_eV": 0.0, "magnetic_order_without_4f_moments": "antiferromagnetic", "net_spin_moment_without_4f_moments_μB_per_formula_unit": 0.0, "largest_atomic_spin_moment_without_4f_moments_μB": 0.68}, "measured": ["Measured at an unlisted temperature: a = 5.005 Å and c = 10.904 Å (Dopovidi Akademii Nauk Ukrains'koi RSR, Seriya A: Fiziko-Matematichni Ta Tekhnichni Nauki 43, 87, 1981; COD 1510785). The relaxed volume is 0.6% smaller. In the measured cell, the relaxed fractional coordinates put every atom within 0.04 Å of its measured place."], "notes_on_the_results": {"notes": ["Relaxed Nd₃Ni₁₃B₂: space group P6/mmm, 18 atoms in the primitive cell, 13.06 Å³ per atom, 8.60 g/cm³", "Neighbours: Nd1 has 12 Ni at 2.88 Å, 6 B at 2.90 Å and 2 Nd at 3.51 Å. Nd2 has 18 Ni (6 at 2.90, 6 at 3.13 and 6 at 3.27 Å) and 2 Nd at 3.51 and 3.76 Å. Ni1 has 8 Ni (4 at 2.42 and 4 at 2.51 Å) and 4 Nd at 3.13 Å [icosahedron]. Ni2 has 9 Ni (3 at 2.42, 3 at 2.50 and 3 at 2.90 Å) and 3 Nd at 2.90 Å. Ni3 has 2 B at 2.03 Å (91° apart), 6 Ni (2 at 2.50 and 4 at 2.51 Å) and 4 Nd (2 at 2.88 and 2 at 3.27 Å) [1 more Ni at 2.83 Å]. B has 6 Ni at 2.03 Å and 3 Nd at 2.90 Å [BNi₆Nd₃ tricapped trigonal prism].", "Formation energy: −0.341 eV per atom, from double hcp Nd (space group P6_3/mmc), ferromagnetic fcc Ni (space group Fm-3m) and α-rhombohedral B (space group R-3m).", "Magnetism: undecided, since r²SCANh can't rank its best parallel and opposed orders. The results here are for the one that is antiferromagnetic, with no net moment. Spins are parallel out to 6.64 Å, and opposed in all of the Ni2–Ni2 pairs at 6.90 Å and in none at 6.97 Å. That leaves out the Ni atoms with smaller moments. The spins form (001) layers 1.9 to 6.9 Å apart, three up and three down. The moments within atomic spheres, whose radii are about 0.4 of each atom's shortest bond and so grow with it, are Nd2 ±0.12, Ni1 ±0.68, Ni2 ±0.65, Ni3 ±0.33 μB. Nd's 4f moment is left out, since its 4f electrons are held in the core. r²SCAN searched the magnetic orders from 22 collinear starts, and its best with opposed spins was then relaxed in r²SCANh, as were parallel spins. In r²SCANh it lies 36 meV per magnetic atom below them, give or take 120 on these k-meshes, which is too little to rank them. The order that can't be ranked against this one has a net moment. In r²SCAN itself, the best order with opposed spins lies 2.6 meV per magnetic atom below parallel spins.", "r²SCAN had relaxed the crystal to 13.00 Å³ per atom.", "Band gap (r²SCANh): none, so it is a metal."]}, "run_times": {"this_calculation": ["The learned potential PET-OMat, first guess at the structure, which DFT may not use (18 atoms): 7 s on 4 vCPUs (AMD EPYC).", "Our DFT code, r²SCAN single point, 11 runs: from 9 s (18 atoms, 196 k-points, light settings) to 43 s (18 atoms, 196 k-points, spin-polarised, light settings) on 4 vCPUs, summing to 4.1 min.", "Our DFT code, r²SCAN single point, 11 runs (spin-polarised): from 10 s (18 atoms, 196 k-points, light settings) to 54 s (36 atoms, 300 k-points) on 16 vCPUs, summing to 4.4 min.", "Our DFT code, r²SCAN relaxation (18 atoms, 256 k-points, spin-polarised, 4 steps): 13 s on 16 vCPUs (AMD EPYC).", "Our DFT code, r²SCAN single point, 12 runs (spin-polarised): from 25 s (36 atoms, 98 k-points, light settings) to 10 min (18 atoms, 196 k-points, light settings) on 16 vCPUs, summing to 24 min.", "Our DFT code, r²SCANh single point, 4 runs (spin-polarised): from 4.5 min (18 atoms, 50 k-points) to 70 min (36 atoms, 25 k-points) on 32 vCPUs, summing to 2.4 h.", "Our DFT code, r²SCANh relaxation, 2 runs (spin-polarised): 18 min (18 atoms, 50 k-points, 7 steps) and 76 min (36 atoms, 25 k-points, 6 steps) on 32 vCPUs.", "Together these used 135 vCPU-hours."]}}